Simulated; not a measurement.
{"material": "amorphous As₄₄Ge₂₅Se₃₁", "family": "selector and phase-change alloys", "design": {"base": "As", "second": "Se", "second_percent": 31, "third": "Ge", "third_percent": 25, "fourth": null, "fourth_percent": 0}, "nominal_atomic_percent": {"As": 44.0, "Ge": 25.0, "Se": 31.0}, "method": "A learned potential (a NEP) cooled 6 melts of about 100 atoms (starting temperature 1200 K) at 0.7 K/ps, under 0.3 GPa, and another, PET-MAD, annealed them. r²SCAN+rVV10 then relaxed each glass's atoms and volume at 0 K. The melts were cooled under a load, which was chosen to bring six trial glasses near their measured densities. So fast a quench leaves more disorder than a real glass has, and the composition may really crystallise or unmix. VASP then calculated the cells in r²SCAN+rVV10 at one k-point, without spin. A cell counts as relaxed if no force is over 0.15 eV/Å. A learned potential proposes how the ions follow a strain or a field, and directions in which it slides are pinned. That can leave one cell's modulus a fifth too high. The moduli are Voigt's averages, an upper bound. Neighbours are counted within 0.4 Å of the sum of their covalent radii but not across four-membered rings, and their means are over the atoms. The mean bond length averages each kind of bond's median. The formation energy is from the elements' crystals and molecules, whose runs had their own cutoff and k-meshes, with no correction. The electrons' responses are plain r²SCAN's. The spectrum is of independent electrons on a finer mesh, with the empty bands raised by HSE06's shift. Tauc's line is fitted where α is 100,000 to 400,000 per cm. The index is at 1550 nm, from that spectrum alone. The index leaves out the defects' absorption, below the Tauc gap or under 0.25 eV in r²SCAN. A nearly gapless cell's index can be a fifth from the others'.", "check_against_measurements": {"summary": "Against measurements on chalcogenide films and glasses, this method's mean error, and its root-mean-square error in a change, were: density 3% low and 4% (32 cases, and 1 with no value); Young's modulus 14% low and 20% (32 cases); index 7% high and 11% (18 cases); dielectric constant κ 4% high and 24% (8 cases, and 2 with no value); Tauc gap 22% low and 29% (27 cases). Over amorphous materials of all sorts, they were 1% high and 2% for 50 bond lengths, and 1% high and 13% for 53 coordination numbers. Between like materials the Tauc gap did no better than predicting no change. There were too few cases to judge dielectric constant κ. No formation energy or thermal conductivity was compared.", "properties": {"density": {"bar": "met", "least_change_taken_as_resolved": "10%"}, "Young's modulus": {"bar": "missed, with an error in a change of 20%, against a bar of 13% and 44% for predicting no change", "least_change_taken_as_resolved": "22%"}, "refractive index": {"bar": "missed, with an error in a change of 11%, against a bar of 3.5% and 22% for predicting no change", "least_change_taken_as_resolved": "13%"}, "mean bond length": {"bar": "missed, with an error in a change of 2.7% among films, against a bar of 2% and 22% for predicting no change", "least_change_taken_as_resolved": "4%"}, "mean coordination number": {"bar": "missed, with an error in a change of 13% (15% among films), against a bar of 10% and 69% for predicting no change", "least_change_taken_as_resolved": "17%"}}, "failed": {"Tauc gap, between like materials": "an error in a change of 29%, against a bar of 9% and 24% for predicting no change"}}, "remarks": ["Tauc's line is fitted to the cells' mean r²SCAN spectrum of independent electrons, raised by that much, where α is 100,000 to 400,000 cm⁻¹."], "density_g_per_cm3": {"mean": 4.656, "standard_error": 0.027, "cells": 6}, "youngs_modulus_gpa": {"mean": 29.43, "standard_error": 0.745, "cells": 6}, "refractive_index": {"mean": 3.473, "standard_error": 0.046, "cells": 4}, "static_dielectric_constant": {"mean": 13.675, "standard_error": 0.437, "cells": 2}, "tauc_gap_ev": {"mean": 0.994, "standard_error": 0.046, "cells": 4}, "mean_coordination": {"mean": 2.943, "standard_error": 0.01, "cells": 6}, "mean_bond_length_angstrom": {"mean": 2.453, "standard_error": 0.002, "cells": 6}, "formation_energy_ev_per_atom": {"mean": -0.029, "standard_error": 0.004, "cells": 6}, "reuss_lower_bound_on_youngs_modulus_gpa": 27.335, "neighbours": {"As": {"As": {"number": 1.848, "median_distance_angstrom": 2.492}, "Ge": {"number": 0.871, "median_distance_angstrom": 2.487}, "Se": {"number": 0.322, "median_distance_angstrom": 2.416}}, "Ge": {"As": {"number": 1.533, "median_distance_angstrom": 2.487}, "Ge": {"number": 0.253, "median_distance_angstrom": 2.52}, "Se": {"number": 2.033, "median_distance_angstrom": 2.402}}, "Se": {"As": {"number": 0.457, "median_distance_angstrom": 2.416}, "Ge": {"number": 1.64, "median_distance_angstrom": 2.402}}}, "spectrum": {"note": "Near and below the gap it includes the defect states that so fast a quench leaves.", "photon_energy_ev": [0.5, 1.0, 1.5, 2.0, 2.5, 3.0, 3.5, 4.0], "epsilon_2": [0.787, 1.743, 3.158, 5.681, 8.017, 9.933, 11.407, 12.152]}, "notes_on_the_results": {"remarks": ["Cell 1 gave no response to a field. Its ε∞ was very uneven or far too large, as a level in the gap can make it, and is left out.", "Cell 2 gave no response to a field. Its gap in r²SCAN is under 0.25 eV, which is too narrow for a finite field.", "HSE06's highest filled and lowest empty levels at Γ, which may be a defect's, lie 0.56, 0.51, 1.12, 1.01 eV apart in the cells. It puts the six levels on each side of the gap 0.38 eV further apart, on average, than r²SCAN does.", "The cells' own indices are 3.606, 3.427, 3.412, 3.444, and those cells' mean density is 4.693 g/cm³."]}, "run_times": ["melt and quench on a learned NEP in LAMMPS, and an anneal on PET-MAD-S 1.6, 6 runs (100 atoms): 844 to 955 s each on 4 vCPUs (AMD EPYC, Intel Xeon).", "r²SCAN+rVV10 relaxation in VASP, 6 runs (100 atoms): 279 to 1,085 s each on 16 vCPUs (AMD EPYC, Intel Xeon).", "r²SCAN response to a field in VASP, 3 runs (100 atoms): 2,195 to 3,409 s each on 16 vCPUs (AMD EPYC).", "r²SCAN+rVV10 force constants in VASP, 3 runs (100 atoms): 525 to 722 s each on 16 vCPUs (AMD EPYC).", "r²SCAN+rVV10 elastic constants in VASP, 6 runs (100 atoms): 613 to 1,067 s each on 16 vCPUs (AMD EPYC).", "HSE06 levels in VASP, 4 runs (100 atoms): 157 to 270 s each on 16 vCPUs (AMD EPYC, Intel Xeon).", "r²SCAN optical spectrum in VASP, 4 runs (100 atoms): 385 to 721 s each on 16 vCPUs (AMD EPYC, Intel Xeon).", "r²SCAN response to a field in VASP, with no result: 91 s on 16 vCPUs (AMD EPYC)."]}